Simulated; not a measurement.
{"formula": "HgGa2Se4", "space_group": "I-4", "property": "relaxed structure and ground state", "method": {"name": "rVV10", "program": "VASP 6.6.1", "in_general": "The crystal is relaxed with density functional theory in VASP, a plane-wave PAW code, using rVV10, a nonlocal van der Waals functional, with spin. DFT starts from a learned potential's guess (PET-MAD or PET-OMat) where that lies near the starting structure, and from the starting structure too where the guess goes far. A few collinear magnetic orders are tried wherever a moment survives, and the relaxation keeps the starting symmetry unless such an order lowers it. All this is at 0 K, for perfectly ordered crystals, without zero-point energy, spin–orbit coupling or a Hubbard U. VASP gives the energies, forces and stresses, and our own optimiser moves the atoms and the cell, with the stress corrected for the finite cutoff."}, "structure": {"cell": {"a": 5.85, "c": 11.039}, "sites": [["Hg", "2a", 0, 0, 0], ["Ga", "2b", 0, 0, 0.5], ["Ga", "2c", 0, 0.5, 0.25], ["Se", "8g", 0.2184, 0.2442, 0.6418]], "relaxed_in": "rVV10", "starting_structure": "a calculated one from the Materials Project", "before_relaxation": {"space_group": "I-4", "cell": {"a": 5.803, "c": 10.873}, "sites": [["Hg", "2a", 0, 0, 0], ["Ga", "2b", 0, 0, 0.5], ["Ga", "2c", 0, 0.5, 0.25], ["Se", "8g", 0.225, 0.237, 0.6388]]}}, "values": {"volume_Å3_per_atom": 26.98, "density_g_per_cm3": 5.77, "formation_energy_eV_per_atom": -0.454, "band_gap_eV": 0.63, "least_direct_gap_eV": 0.63, "magnetic_order": "none"}, "notes_on_the_results": {"notes": ["Relaxed HgGa₂Se₄: space group I-4, 7 atoms in the primitive cell, 26.98 Å³ per atom, 5.77 g/cm³", "Neighbours: Hg has 4 Se at 2.72 Å [HgSe₄ tetrahedron]. Ga1 has 4 Se at 2.47 Å [GaSe₄ tetrahedron, angles 102 to 114°]. Ga2 has 4 Se at 2.49 Å [GaSe₄ tetrahedron, angles 103 to 123°]. Se has 2 Ga at 2.47 and 2.49 Å and 1 Hg at 2.72 Å.", "Formation energy: −0.454 eV per atom, from bcc Hg (space group Im-3m; rVV10 puts this form 18 meV per atom lower than α-Hg), α-Ga (space group Cmce) and trigonal Se (space group P3_121).", "Magnetism: no moments survive from a start with parallel spins.", "Band gap (rVV10): 0.63 eV, direct, at Γ."]}, "run_times": {"this_calculation": ["VASP, rVV10 single point, 3 runs (7 atoms): from 27 s (3×3×3 k-mesh, spin-polarised, light settings) to 51 s (5×5×5 k-mesh) on 16 vCPUs (AMD EPYC), summing to 2.0 min.", "The learned potential PET-OMat, finite-difference Hessian to precondition DFT's relaxation (7 atoms): 5 s on 4 vCPUs (AMD EPYC).", "VASP, rVV10 relaxation (7 atoms, 4×4×4 k-mesh, 4 steps): 97 s on 16 vCPUs (Intel Xeon).", "VASP, rVV10 single point with band energies (7 atoms, 5×5×5 k-mesh, bands at 100 k-points): 76 s on 16 vCPUs (AMD EPYC).", "Together these used 79 vCPU-minutes."]}}